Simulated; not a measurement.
{"formula": "Tl2B2Se7", "space_group": "C2/c", "property": "Bader charges", "method": {"name": "r²SCAN+rVV10, with Bader's analysis of the density", "program": "our DFT code", "known_error": "In our tests on over 100 crystals, our DFT code's and VASP's mean charges of an element differed by 0.01 e in the median, and by about 0.3 e at most, in perchlorates, where our DFT code's match a calculation with all the electrons."}, "notes": ["Sites are numbered by element in the order of the structure's list, and are given only where an element's atoms differ by 0.05 e or more.", "A Bader charge is not an oxidation state: in a salt it's usually smaller, and in an alloy it also counts how the atoms share the space.", "Our own script averages the atoms' charges, and gives any maximum of the density on a bond between two like atoms of a non-metal or metalloid to those atoms.", "The values leave out spin–orbit coupling.", "The remaining notes are on the crystal's structure and ground state.", "The gap in r²SCAN+rVV10 is typically 20 to 30% too narrow, by our tests."], "values": {"mean_charges_e": {"Tl": 0.6, "B": 0.86, "Se": -0.42}, "charges_of_unlike_sites_e": {"Se1": -0.61, "Se2": -0.37, "Se3": -0.39, "Se4": -0.4}, "mean_basin_volumes_Å3": {"Tl": 31.7, "B": 6.4, "Se": 29.2}}, "structure": {"cell": {"a": 15.244, "b": 7.081, "c": 11.913, "beta": 119.24}, "sites": [["Tl", "8f", 0.1064, 0.2257, 0.0276], ["B", "8f", 0.1163, 0.2778, 0.3497], ["Se", "4e", 0, 0.4657, 0.25], ["Se", "8f", 0.0839, 0.0143, 0.2685], ["Se", "8f", 0.1283, 0.301, 0.5275], ["Se", "8f", 0.2316, 0.3891, 0.3301]], "relaxed_in": "r²SCAN+rVV10", "starting_structure": "a measured one from the Crystallography Open Database"}, "ground_state": {"method": "r²SCAN+rVV10", "program": "our DFT code", "energy_above_hull_meV_per_atom": 0, "magnetic_order": "none"}, "run_times": {"this_property": ["Our DFT code, r²SCAN+rVV10 single point with Bader charges (22 atoms, 72 k-points): 30 s on 16 vCPUs (AMD EPYC)."]}}